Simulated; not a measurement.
{"formula": "CeRhAs", "space_group": "Cmcm", "property": "relaxed structure and ground state", "method": {"name": "HSEsol", "program": "dft", "in_general": "The crystal is relaxed with density functional theory in a plane-wave PAW code, using HSEsol, a hybrid of PBEsol with a quarter of exact exchange at short range, with spin. DFT starts from a learned potential's guess (PET-MAD or PET-OMat) where that lies near the starting structure, and from the starting structure too where the guess goes far. A few collinear magnetic orders are tried wherever a moment survives, and the relaxation keeps the starting symmetry unless such an order lowers it. All this is at 0 K, for perfectly ordered crystals, without zero-point energy, spin–orbit coupling, a Hubbard U or long-range dispersion forces. Here r²SCAN relaxes each crystal first and searches its magnetic orders. HSEsol then relaxes it again on a coarser k-mesh, and its energy is corrected to the usual mesh by the change that r²SCAN shows between the two. In HSE06, where we tested it, that leaves an error of about 2 meV per atom in an insulator, and up to 20 in a metal. Where both functionals give a crystal no moments and a gap of over 0.15 eV, and r²SCAN shows that the coarser mesh displaces its structure, that is corrected in the same way.", "caveats": ["Elemental Ce has several states of the f electrons in HSEsol, and we haven't checked that the lowest is found. So a formation energy is less sure than usual.", "HSEsol keeps HSE06's screening length, which HSE06's authors chose partly by its agreement with 13 solids' measured band gaps."]}, "notes": ["Ce's 4f electrons are in the valence. Functionals often place such levels poorly, and we haven't tested HSEsol on them.", "HSEsol began from r²SCAN's result, and ran on a coarser k-mesh. Its energy is corrected to the usual mesh by the change that r²SCAN shows between the two, which in a metal leaves it uncertain by 5 to 20 meV per atom.", "Elemental Ce has several states of the f electrons in HSEsol, and we haven't checked that the lowest is found. So a formation energy is less sure than usual."], "caution": "Some of these results are doubtful; see the notes after them.", "structure": {"cell": {"a": 4.236, "b": 7.22, "c": 8.088}, "sites": [["Ce", "4a", 0, 0, 0], ["Rh", "4c", 0, 0.3295, 0.25], ["As", "4c", 0, 0.6651, 0.25]], "relaxed_in": "HSEsol", "starting_structure": "a measured one from the Crystallography Open Database", "before_relaxation": {"space_group": "Pnma", "cell": {"a": 7.535, "b": 4.308, "c": 7.365}, "sites": [["Ce", "4c", 0.0018, 0.25, 0.2278], ["Rh", "4c", 0.2212, 0.25, 0.5758], ["As", "4c", 0.2639, 0.25, 0.9125]]}}, "values": {"volume_Å3_per_atom": 20.61, "density_g_per_cm3": 8.54, "formation_energy_eV_per_atom": -1.354, "band_gap_eV": 0.0, "magnetic_order": "ferrimagnetic", "net_spin_moment_μB_per_formula_unit": 0.0, "largest_atomic_spin_moment_μB": 0.97}, "measured": ["The calculation began from the structure of COD 1521878 (Journal of Alloys and Compounds 313, 5, 2000)."], "notes_on_the_results": {"notes": ["Relaxed CeRhAs: space group Cmcm, which is within 0.1 Å of space group P6_3/mmc, 6 atoms in the primitive cell, 20.61 Å³ per atom, 8.54 g/cm³", "The crystal began in space group Pnma with 12 atoms in the primitive cell, and ended within 0.03 Å of this higher symmetry.", "Neighbours: Ce has 6 Rh (2 at 3.12 and 4 at 3.18 Å) and 6 As (2 at 3.15 and 4 at 3.16 Å) [CeAs₆ octahedron, angles 83 to 97°]. Rh has 3 As (1 at 2.42 and 2 at 2.43 Å) and 6 Ce (2 at 3.12 and 4 at 3.18 Å) [RhAs₃ trigonal plane]. As has 3 Rh (1 at 2.42 and 2 at 2.43 Å) and 6 Ce (2 at 3.15 and 4 at 3.16 Å).", "DFT ends in this structure both from the starting structure and from a learned potential's guess. Those two relaxations were in r²SCAN, from whose result HSEsol went on.", "Formation energy: −1.354 eV per atom, from fcc Ce (space group Fm-3m, ferromagnetic in the lowest state that our search found in HSEsol), fcc Rh (space group Fm-3m) and black As (space group Cmce; HSEsol puts this form 19 meV per atom lower than grey As).", "Magnetism: ferrimagnetic, with no net moment. Its opposed Ce moments are equal, as in an antiferromagnet, and it counts as ferrimagnetic only because the cell that was calculated lacks the symmetry that relates their sites in the structure above. Spins are opposed in all of the Ce–Ce pairs at 4.04 Å and in half at 4.19 Å. The moments within atomic spheres, whose radii are about 0.4 of each atom's shortest bond and so grow with it, are Ce ±0.95 μB. This order is the lowest that a search in r²SCAN found from 15 collinear starts. In r²SCAN itself, the best order with opposed spins lies 3.7 meV per Ce below parallel spins.", "This order strains the crystal by up to 0.7% and shifts atoms by up to 0.10 Å, which is averaged out in the structure above.", "r²SCAN had relaxed the crystal to 20.26 Å³ per atom.", "Band gap (HSEsol): none, so it is a metal. The run keeps the crystal's symmetry, so it would miss a gap that needs orbitals or charges to order."]}, "run_times": {"this_calculation": ["r²SCAN single point, 14 runs (12 atoms): from 26 s (54 k-points) to 4.7 min (144 k-points, spin-polarised, light settings) on 4 vCPUs (AMD EPYC), summing to 28 min.", "r²SCAN single point, 15 runs: from 37 s (12 atoms, 400 k-points) to 6.2 min (24 atoms, 3×3×3 k-mesh, spin-polarised) on 16 vCPUs (AMD EPYC), summing to 41 min.", "r²SCAN single point, 4 runs (24 atoms, spin-polarised): from 14 min (90 k-points) to 70 min (180 k-points) on 32 vCPUs, summing to 2.0 h.", "r²SCAN relaxation, 5 runs (spin-polarised): from 3.0 min (12 atoms, 60 k-points, 11 steps) to 19 min (24 atoms, 192 k-points, 9 steps) on 16 vCPUs (AMD EPYC), summing to 40 min.", "HSEsol single point, 2 runs (24 atoms, 3×3×3 k-mesh, spin-polarised): 40 to 77 min each on 32 vCPUs.", "HSEsol single point (12 atoms, 54 k-points): 74 s on 16 vCPUs (AMD EPYC).", "PBEsol+U single point, with its SCF unconverged (24 atoms, 6 k-points, spin-polarised): 2.7 min on 4 vCPUs (AMD EPYC).", "PBEsol+U single point, 2 runs (24 atoms, 6 k-points, spin-polarised): 2.6 to 9.3 min each on 4 vCPUs (AMD EPYC).", "PBEsol+U search for the lowest filling of the orbitals (24 atoms, 6 k-points, spin-polarised, light settings): 3.3 min on 4 vCPUs (AMD EPYC).", "HSEsol relaxation (24 atoms, 3×3×3 k-mesh, spin-polarised, 13 steps): 8.5 h on 32 vCPUs (Intel Xeon).", "HSEsol relaxation (12 atoms, 54 k-points, 9 steps): 8.3 min on 16 vCPUs (AMD EPYC).", "r²SCAN single point, with its SCF unconverged, 3 runs (24 atoms, spin-polarised): from 6.1 min to 12 min (both of those: 90 k-points) on 16 vCPUs, summing to 29 min.", "Together these used 434 vCPU-hours."]}}